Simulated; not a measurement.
{"formula": "Ca4N2Te", "space_group": "Cmcm", "property": "elastic stiffness", "method": {"name": "r²SCAN, from the stresses under strains of about 1% with the atoms relaxed, at 0 K", "program": "dft", "known_error": "In our tests of r²SCAN on semiconductors and insulators without moments, the bulk modulus was typically 6% from the measured one (167 crystals), and the shear modulus 4%, mostly too high (57)."}, "notes": ["The constants are the independent ones, in Voigt's notation, with x along a and y in the plane of a and b.", "The first three moduli are a polycrystal's, as Hill's means of Reuss's and Voigt's bounds, and they give the sound speeds and the Debye temperature. The hydrostatic bulk modulus is a single crystal's, in the limit of zero pressure. The minimum conductivity is Cahill's estimate of what vibrations alone would carry in the same solid fully disordered, at high temperature, and isn't the crystal's.", "An elastically stable crystal can still have unstable vibrations.", "The values leave out spin–orbit coupling."], "caution": "The crystal's structure or ground state is in some doubt; see the notes after the results.", "structure": {"cell": {"a": 3.84, "b": 12.385, "c": 12.521}, "sites": [["Ca", "4a", 0, 0, 0], ["Ca", "4c", 0, 0.4212, 0.25], ["Ca", "8f", 0, 0.2596, 0.5946], ["N", "8f", 0, 0.3607, 0.0674], ["Te", "4c", 0, 0.1109, 0.25]], "relaxed_in": "r²SCAN", "starting_structure": "a calculated one from the Alexandria database"}, "values": {"bulk_modulus_GPa": 60.7, "shear_modulus_GPa": 35.1, "young_modulus_GPa": 88.2, "poisson_ratio": 0.26, "elastically_stable": true, "elastic_constants_GPa": {"C11": 129, "C12": 23.8, "C13": 31.0, "C22": 96.1, "C23": 52.4, "C33": 110, "C44": 42.2, "C55": 37.1, "C66": 26.7}, "density_g_per_cm3": 3.52, "hydrostatic_bulk_modulus_GPa": 60.5, "bulk_modulus_bounds_GPa": [60.5, 61.0], "shear_modulus_bounds_GPa": [33.8, 36.3], "universal_anisotropy_index": 0.39, "bulk_over_shear_modulus": 1.73, "young_moduli_along_x_y_z_GPa": [119, 70.4, 78.3], "linear_compressibilities_along_x_y_z_per_TPa": [5.48, 6.65, 4.4], "longitudinal_sound_speed_km_per_s": 5.52, "transverse_sound_speed_km_per_s": 3.15, "mean_sound_speed_km_per_s": 3.51, "debye_temperature_K": 377, "minimum_lattice_thermal_conductivity_W_per_m_K": 0.86}, "ground_state": {"method": "r²SCAN", "program": "dft", "energy_above_hull_meV_per_atom": 103, "magnetic_order": "none"}, "notes_on_the_results": {"notes": ["The remaining notes are on the crystal's structure and ground state.", "Without spin–orbit coupling, a narrow gap in r²SCAN of a compound of Sb, Te, Hg or Tl can be too wide as well as too narrow."]}, "run_times": {"this_property": ["r²SCAN relaxation in a fixed cell for the elastic constants, 7 runs (14 atoms, 80 k-points): from 10 s (2 steps) to 19 s (4 steps) on 16 vCPUs (AMD EPYC), summing to 96 s."]}}